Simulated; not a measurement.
{"formula": "Al3CrO6", "space_group": "Pc", "property": "altermagnetism and spin splitting", "method": {"name": "r²SCAN+U (U = 1 eV on Cr)", "program": "dft", "known_error": "Its classing of a given order agreed with a second analysis for all 137 antiferromagnets in our tests, so it is as sure as the calculated order and structure."}, "notes": ["The remaining notes are on the crystal's structure and ground state.", "In our tests on oxides, the gap in r²SCAN with a U missed measured ones by 0.5 eV on average, and was about as often too wide as too narrow.", "r²SCAN+U can choose the wrong magnetic order, or give one to a crystal that really has none."], "structure": {"cell": {"a": 5.186, "b": 4.821, "c": 7.096, "beta": 95.73}, "sites": [["Al", "2a", 0, 0.0016, 0], ["Al", "2a", 0.09, 0.4976, 0.7058], ["Al", "2a", 0.4932, 0.4983, 0.5025], ["Cr", "2a", 0.595, 0.0019, 0.2031], ["O", "2a", 0.141, 0.3429, 0.9496], ["O", "2a", 0.2842, 0.1994, 0.5972], ["O", "2a", 0.442, 0.3623, 0.2573], ["O", "2a", 0.6478, 0.1643, 0.9551], ["O", "2a", 0.7945, 0.3099, 0.599], ["O", "2a", 0.9555, 0.154, 0.2581]], "relaxed_in": "r²SCAN+U (U = 1 eV on Cr)", "starting_structure": "a calculated one from the Materials Project"}, "values": {"is_altermagnet": false, "largest_spin_moment_within_a_sphere_μB": 2.42, "best_other_order_less_best_altermagnet_meV_per_magnetic_atom": -8.6}, "ground_state": {"method": "r²SCAN+U", "program": "dft", "energy_above_hull_meV_per_atom": 17, "magnetic_order": "antiferromagnetic"}, "notes_on_the_results": {"notes": ["In the calculated order, spins are parallel out to 3.55 Å, and opposed in all of the Cr–Cr pairs at 4.82 Å and in all at 5.19 Å. The real crystal's pattern can be another.", "It isn't an altermagnet, since a translation takes one spin's atoms to the other's, which makes the two spins' bands the same at every k-point. Of the orders that were searched, the best altermagnet lies 8.6 meV per Cr higher. That compares the best order of each sort on the structure and k-points of the search's rougher runs, and so leaves out what each gains by relaxing."]}}